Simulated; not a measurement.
{"formula": "Rb2KTbF6", "space_group": "P2_1/c", "property": "refractive index and optical absorption", "method": {"name": "r²SCAN by independent particles, moved to HSE06's gap, without excitons, local fields, phonons or spin–orbit coupling", "program": "our DFT code", "known_error": "We have no test with 4f electrons held in the core, and in our tests on 54 other crystals with direct gaps over 1.2 eV, it missed the refractive index measured below the gap by 3% on average."}, "notes": ["The 4f electrons of Tb are held in the core, so every transition from or to them is missing, and the real crystal can absorb light below these onsets.", "The onsets rest on HSE06's gap, which is too narrow in such halides, and leave out excitons, which lower a real edge and so take back part of that error. In our tests on five, that gap lay from 1.5 eV under the measured edge of absorption to 0.3 above it.", "The remaining notes are on the crystal's structure and ground state.", "Tb is calculated as trivalent, with its 4f electrons held in the core, so their moment and levels are left out. Its PAW file is pslibrary's, regenerated with an added f projector that was set by agreement with VASP.", "Tb's filled 4f level can really lie above the anions' bands, and narrow the gap greatly.", "The gap in r²SCAN is usually too narrow, unless a real 4f level lies inside it."], "values": {"refractive_index_at_long_wavelengths": 1.42, "electronic_permittivity": 2.01, "refractive_index_at_589_nm": 1.43, "birefringence_at_long_wavelengths": 0.003, "birefringence_at_589_nm": 0.003, "abbe_number": 97, "onset_of_direct_absorption_at_1_per_μm_eV": 8.66, "onset_above_band_gap_eV": 0.07, "onset_of_direct_absorption_at_10_per_μm_eV": 9.53, "direct_absorption_at_589_nm_per_μm": 0, "efficiency_of_an_ideal_solar_cell_0.5_μm_thick_by_direct_absorption_percent": 0.0}, "structure": {"cell": {"a": 6.486, "b": 6.665, "c": 11.219, "beta": 124.88}, "sites": [["Rb", "4e", 0.234, 0.0463, 0.748], ["K", "2a", 0, 0, 0], ["Tb", "2d", 0.5, 0, 0.5], ["F", "4e", 0.1869, 0.1867, 0.4573], ["F", "4e", 0.2616, 0.7341, 0.444], ["F", "4e", 0.3661, 0.0393, 0.2728]], "relaxed_in": "r²SCAN", "starting_structure": "a calculated one from the Alexandria database"}, "ground_state": {"method": "r²SCAN", "program": "our DFT code", "energy_above_hull_meV_per_atom": 15, "magnetic_order_without_4f_moments": "none"}, "notes_on_the_results": {"notes": ["Every transition is moved up by 1.30 eV, which makes the least direct gap 8.64 eV, as in HSE06. The band gap in HSE06 is 8.59 eV, and without phonons nothing is absorbed between the two.", "The transition across r²SCAN's least direct gap, at Γ, is allowed: its Kane energy 2|p|²/m is 3.87 eV, as a mean over polarisations. That is summed over the 10 transitions within about 0.03 eV of the lowest.", "The polarisations' onsets lie close together: their spread, from where one reaches 1 per μm to where all do, is 0.02 eV.", "Up to 16 eV, the mean ε₂, smoothed by 0.1 eV, has peaks of 3.5 at 11.1 eV, 1.5 at 12.1 eV and 2.3 at 15.2 eV."]}, "run_times": {"this_property": ["Our DFT code, HSE06 single point with band energies (20 atoms, 18 k-points, bands at 7 k-points): 3.6 min on 16 vCPUs (Intel Xeon).", "Our DFT code, r²SCAN single point with independent-particle optics (20 atoms, 48 k-points, 24-point k-mesh for the optics, 179 bands, k·p interpolation between the k-points): 5.1 min on 4 vCPUs (Intel Xeon).", "Our DFT code, r²SCAN single point with independent-particle optics (20 atoms, 48 k-points, 1 k-point for the optics, 65 empty bands): 54 s on 4 vCPUs (Intel Xeon).", "Together these used 82 vCPU-minutes."]}}